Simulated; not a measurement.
{"formula": "Rb6Au2H3Br", "space_group": "C2/m", "property": "Mössbauer parameters", "of": {"nucleus": "197Au"}, "method": {"name": "r²SCAN+rVV10", "program": "dft", "known_error": "Those of linear gold(I) were 11 to 38% too small, and those of square-planar gold(III) up to 1.9 mm/s off, most of all where the measured one is near zero."}, "notes": ["Spin–orbit coupling is left out, which can move the gradients at and beside Au. In our tests it moved some heavy elements' by next to nothing, and Bi's in Bi₂Se₃ by over half.", "The line was fitted to shifts from −1.47 to +2.45 mm/s, so one outside that range may be further off.", "The remaining notes are on the crystal's structure and ground state.", "In our tests on compounds of Rh, Ir, Pd, Pt or Au with oxygen or a halogen, the gap in r²SCAN+rVV10 was typically 30 to 50% narrower than HSE06's, which may itself be too wide."], "caution": "The crystal's structure or ground state is in some doubt; see the notes after the results.", "structure": {"cell": {"a": 19.953, "b": 4.616, "c": 8.807, "beta": 111.37}, "sites": [["Rb", "4i", 0.1501, 0, 0.1692], ["Rb", "4i", 0.1811, 0, 0.6302], ["Rb", "4i", 0.5095, 0, 0.7794], ["Au", "4i", 0.2961, 0, 0.053], ["H", "2a", 0, 0, 0], ["H", "4i", 0.3367, 0, 0.6159], ["Br", "2c", 0, 0, 0.5]], "relaxed_in": "r²SCAN+rVV10", "starting_structure": "a calculated one from the Alexandria database"}, "values": {"sites": {"Au": {"isomer_shift_mm_per_s": null, "quadrupole_splitting_mm_per_s": 2.35, "Vzz_1e21_V_per_m2": 22.0, "asymmetry": 0.22, "Vzz_axis": "at 89° to its shortest bond (to Au)"}}}, "ground_state": {"method": "r²SCAN+rVV10", "program": "dft", "energy_above_hull_meV_per_atom": 30, "magnetic_order": "none"}, "notes_on_the_results": {"notes": ["The parameters are for atoms at rest. Velocities are for the γ ray of 77.3 keV. The splitting has the sign of eQVzz, for the ground level's tabulated quadrupole moment Q of +547 mb (Stone, IAEA, INDC(NDS)-0833, 2021).", "At Au the isomer shift comes out as +7.15 mm/s.", "By Löwdin's projections in the DFT code, Au's d orbitals hold 9.92 electrons, and dxy + dx²−y² − (dxz + dyz)/2 − dz² is −0.01, with z along the axis of Vzz. These counts move charge from anions to cations, so they compare only between sites with like neighbours, and to about 0.03 electron. A positive imbalance makes Vzz more positive, but uneven p orbitals, which aren't counted, often outweigh it.", "The isomer shift is against a source in Pt, from the density at the nucleus by a straight line that is fitted to the measured shifts of 12 sites. It misses those by nearly a fifth of their range, so the shift isn't given as a value.", "The remaining notes are on the crystal's structure and ground state.", "The crystal's relaxation moved far from the starting structure."]}, "run_times": {"this_property": ["r²SCAN+rVV10 single point with electric field gradients (12 atoms, 135 k-points): 16 s on 4 vCPUs (Intel Xeon).", "r²SCAN+rVV10 single point (12 atoms, 135 k-points): 18 s on 16 vCPUs (Intel Xeon).", "Together these used 5.9 vCPU-minutes."]}}